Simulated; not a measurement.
{"property": "capture of carriers at a defect's level", "host": "wurtzite GaN", "formula": "GaN", "space_group": "P6_3mc", "defect": "B on a site of Ga next to a vacancy of Ga", "symbol": "B_Ga–v_Ga", "level": "(-1/-2)", "series": ["Capture at the levels of B_Ga–v_Ga in wurtzite GaN", "Capture at the (-1/-2) level of B_Ga in wurtzite GaN, alone and with a neighbouring defect", "Capture at the (-1/-2) level of v_Ga in wurtzite GaN, alone and with a neighbouring defect"], "method": "Every value is calculated by DFT, and not measured, in our plane-wave PAW DFT code. Each is under its method's name: the screened hybrid HSE06; DD-r²SCAN, which is r²SCAN with a share of 1/ε∞ = 0.184 of unscreened exact exchange; the middle-range hybrid HISS; or plain r²SCAN, whose gap is too narrow. The cell has 156 sites, on r²SCAN's lattice, with one mean-value k-point and smooth cutoffs centred on 480 eV (HSE06 and HISS) and 510 eV (DD-r²SCAN and r²SCAN). Each charge's start came from a search of many sites, shapes and spins in r²SCAN and HSE06, on an earlier build. HSE06 relaxed those starts. To find two states that a downhill path joins, one charge's structure is then given the other charge and relaxed. Each method relaxed both states at those spins, and followed each along the line through the minima, with closed shells kept unpolarised. Lower electronic states were searched for at both minima's structures, and not at the other points. The points take a looser SCF tolerance than the default, which moved a test's energy by under 0.2 meV. Where the carrier leaves its orbital on the defect, the difference of the two curves is extended as a straight line. Levels have Kumagai and Oba's correction (Phys. Rev. B 89, 195205), and count from that method's own band edges. The ions beyond the cell are added, as a second vibration that a point charge displaces, to the relaxation energies, Huang–Rhys factors, light, barriers and cross-sections. Cross-sections follow Alkauskas, Yan and Van de Walle (Phys. Rev. B 90, 075202), on each method's anharmonic curves. All take HSE06's electron–phonon coupling with the bands within 26 meV of the edge, uncorrected for the cell's charge, and a point charge's Sommerfeld factor at HSE06's harmonic mean mass. That analysis is by our own code. There is no spin–orbit coupling, dispersion term, vibrational entropy or narrowing of the gap by vibrations.", "lab_check": {"result": "This kind missed most of the marks that were set before it was compared with measurements. Only its levels passed. The figures are HSE06's, mostly for Si, Ge and GaN, and no gate oxide or silicon nitride was checked.", "levels": "Passed in HSE06 and DD-r²SCAN, and missed in the other two. 55 of 57 were found, and missed by 0.13 eV on average (10% of the gap), and by up to 0.67. DD-r²SCAN's missed by 0.13, HISS's by 0.18 and r²SCAN's by 0.28. Differences within a host missed by 0.14 eV, which is 90% of their mean size, though those over 0.2 eV had the right sign in 93% of pairs. The only three in oxides (Ga₂O₃ and ZnO) were all about 0.4 eV too shallow (34 to 71% of their depth). HSE06's gaps of GaN and AlN are 8% too narrow, and the other hybrids' 5 to 16% too wide. Oxides' gaps may be further off.", "relaxation_energies": "Missed. 20 were too large by 0.17 eV on average (53% of the measured mean), as an offset and not a factor, and the other hybrids' were larger still. In GaN about 0.07 eV of that comes from how the measured ones are defined. Changes within a host were good to 28%, and those over 0.1 eV had the right sign in 96% of pairs. Ten phonon energies were 37% too low, largely as they leave out the ions beyond the cell.", "light": "Missed. All 16 energies were too low, by 0.45 eV on average (17%; DD-r²SCAN's missed by 12% and HISS's by 11%) and by up to 1.3 in ZnO, though changes over 0.2 eV within a host all had the right sign. Ten widths in GaN were within 11% on average, but their order was unreliable.", "cross_sections": "Missed badly. 30 of 44 got a value. The 16 that release under three times their relaxation energy were off by a median factor of 10, and by up to 10⁵. The other 14 were off by a median factor of about 6,000, and by up to 10¹⁰ or more, nearly all too low, as were all 7 at attractive centres.", "barriers": "Missed. The cross-sections' own had a value for only 11, which missed by 0.02 eV on average, or as much as their size. Of the 16 classical barriers on the curves, 8 were under 0.1 eV, and the rest were 0.12 to 2.3 eV. So a high barrier or a small cross-section here doesn't show that the real capture is slow."}, "known_error": "A random sample, of 69 levels of 25 defects, was repeated in HSE06 in a cell about twice as large, at one k-point. In gaps over 2 eV the levels moved by 0.3% of the gap on average, the relaxation energies by 1.5% of their mean and the barriers by 5% of theirs. In narrower gaps those were 1.3%, 7% and 27%, the last mostly in a few cases. Cross-sections typically moved under twofold, but at worst by over 10⁵ (in Ge). By the later, fuller set of those repeats, about one in nine distances between the minima, and one in seven Huang–Rhys factors, moved by 10% or more. Searching 26 crossings in all coordinates changed their barriers by about 20% of their mean, and lowered 5 by over 0.1 eV. In a small cell, VASP's HSE06 repeated 172 sums of the two relaxation energies to 0.3% of their mean in the wider gaps, and to 0.5% in the narrower. In one more it ended in another electronic state, and was 55% higher. A barrier that rests on an extended curve is rough. Searching 61 defects again, with three times the random moves, found a lower state at 7 of their 183 stable charges (4%).", "definitions": "Q is the mass-weighted distance along the straight line from the higher charge's minimum (x = 0) to the lower's (x = 1). A charge's relaxation energy is its energy at the other's structure above its own minimum. Its phonon energy is from the cell's curvature along Q about that minimum, and its Huang–Rhys factor counts the phonons in its relaxation. A barrier on the curves is the least classical energy at which the two states meet, with the carrier at its band's edge. Tunnelling or a crossing off the line can make a real activation energy far lower, and a repulsive centre's field adds to it. Marcus's is (released − λ)²/4λ, for the mean relaxation energy λ, where the two are within twofold. A capture is inverted if it releases more than the final charge's relaxation energy. Light's energies are vertical ones, between the level and that band's edge. They're given where they lie in the gap and both charges keep the carrier on the defect, and don't show that it glows. A width is at half height, for a Gaussian. It takes one vibration along the line for all those in the cell, and so is narrower than they would give wherever soft and stiff ones both take part. A cross-section is for direct capture by many phonons alone, into one final structure, and is the coefficient over √(3kT/m), with the density-of-states mass. It leaves out capture through excited or hydrogen-like states, other vibrations, Auger capture and light, so a real one can be far larger. The carrier is taken to be in its band, though many oxides trap holes by themselves. A host's atom between the sites, with an empty site beside it, has sometimes just swung aside by about 1 Å, with its bonds whole. A small v is a vacancy.", "notes_with_values_in_HSE06_unless_they_name_another_method": ["Some of these results are doubtful; see the notes after them."], "band_gap_eV": {"HSE06": 3.21, "DD-r²SCAN": 3.69, "HISS": 4.06, "r²SCAN": 2.36}, "level_above_valence_band_eV": {"HSE06": 1.84, "DD-r²SCAN": 2.14, "HISS": 2.28, "r²SCAN": 1.36}, "distance_between_the_minima_u½Å": {"HSE06": 1.66, "DD-r²SCAN": 1.68, "HISS": 1.73, "r²SCAN": 1.35}, "longest_move_of_an_atom_Å": {"HSE06": 0.1, "DD-r²SCAN": 0.1, "HISS": 0.11, "r²SCAN": 0.08}, "part_of_each_relaxation_energy_from_ions_beyond_the_cell_eV": 0.14, "states": [{"charge": -1, "net_spin_μB": 2, "structure_in_HSE06": "One B lies on a 4-fold site of Ga, with 4 N at 1.60 to 1.66 Å. A 4-fold site of Ga is empty, 3.27 Å from the B.", "relaxation_energy_eV": {"HSE06": 0.54, "DD-r²SCAN": 0.59, "HISS": 0.7, "r²SCAN": 0.34}, "phonon_energy_meV": {"HSE06": 36, "DD-r²SCAN": 37, "HISS": 39, "r²SCAN": 33}, "Huang_Rhys_factor": {"HSE06": 13.0, "DD-r²SCAN": 14.0, "HISS": 16.0, "r²SCAN": 7.5}}, {"charge": -2, "net_spin_μB": 1, "structure_in_HSE06": "One B lies on a 4-fold site of Ga, with 4 N at 1.60 to 1.66 Å. A 4-fold site of Ga is empty, 3.27 Å from the B.", "relaxation_energy_eV": {"HSE06": 0.61, "DD-r²SCAN": 0.66, "HISS": 0.74, "r²SCAN": 0.39}, "phonon_energy_meV": {"HSE06": 39, "DD-r²SCAN": 40, "HISS": 42, "r²SCAN": 38}, "Huang_Rhys_factor": {"HSE06": 14.0, "DD-r²SCAN": 14.0, "HISS": 16.0, "r²SCAN": 8.2}}], "electron_capture": {"reaction": "B_Ga–v_Ga(-1) + e⁻ → B_Ga–v_Ga(-2)", "centre": "repulsive", "energy_released_eV": {"HSE06": 1.37, "DD-r²SCAN": 1.55, "HISS": 1.78, "r²SCAN": 1.0}, "barrier_rests_on_an_extended_curve_in": "HSE06, DD-r²SCAN and HISS", "Marcus's_barrier_eV": {"HSE06": 0.28, "DD-r²SCAN": 0.35, "HISS": 0.39, "r²SCAN": 0.27}, "emitted_light_eV": {"HSE06": 0.76, "DD-r²SCAN": 0.9, "HISS": 1.04, "r²SCAN": 0.61}, "its_width_at_0_K_eV": {"HSE06": 0.4, "DD-r²SCAN": 0.42, "HISS": 0.45, "r²SCAN": 0.33}, "absorbed_light_that_frees_the_carrier_eV": {"HSE06": 1.91, "DD-r²SCAN": 2.15, "HISS": 2.48, "r²SCAN": 1.34}, "direct_multiphonon_cross_section_at_300_K_cm²": {"HSE06": 3.5e-21, "DD-r²SCAN": 9.7e-22, "HISS": 2.5e-22, "r²SCAN": 2.3e-21}, "its_range_among_the_hybrids_in_decades": 1.1, "in_HSE06": {"coupling_eV_per_u½Å": 0.0023, "coupling_taken_at": "B_Ga–v_Ga(-2)", "Sommerfeld_factor_at_300_K": 0.034, "coefficient_at_300_K_cm³_per_s": 9.2e-14, "cross_section_cm²": {"150 K": 5.1e-22, "450 K": 1.4e-20}, "its_activation_energy_near_300_K_eV": 0.08}}, "hole_capture": {"reaction": "B_Ga–v_Ga(-2) + h⁺ → B_Ga–v_Ga(-1)", "centre": "attractive", "energy_released_eV": {"HSE06": 1.84, "DD-r²SCAN": 2.14, "HISS": 2.28, "r²SCAN": 1.36}, "barrier_rests_on_an_extended_curve_in": "HSE06, DD-r²SCAN, HISS and r²SCAN", "Marcus's_barrier_eV": {"HSE06": 0.69, "DD-r²SCAN": 0.91, "HISS": 0.85, "r²SCAN": 0.67}, "emitted_light_eV": {"HSE06": 1.3, "DD-r²SCAN": 1.54, "HISS": 1.58, "r²SCAN": 1.02}, "its_width_at_0_K_eV": {"HSE06": 0.35, "DD-r²SCAN": 0.38, "HISS": 0.43, "r²SCAN": 0.3}, "absorbed_light_that_frees_the_carrier_eV": {"HSE06": 2.45, "DD-r²SCAN": 2.79, "HISS": 3.01, "r²SCAN": 1.76}, "doubts_on_the_cross_section": "In HSE06 the capture releases over three times its relaxation energy, where one vibration gives far too little, and other routes usually take over. An attractive centre often captures much faster through its hydrogen-like states.", "direct_multiphonon_cross_section_at_300_K_cm²": {"HSE06": 8.8e-21, "DD-r²SCAN": 3.8e-22, "HISS": 3.2e-21, "r²SCAN": 1.9e-19}, "its_range_among_the_hybrids_in_decades": 1.4, "in_HSE06": {"coupling_eV_per_u½Å": 0.028, "coupling_taken_at": "B_Ga–v_Ga(-1)", "Sommerfeld_factor_at_300_K": 23.0, "coefficient_at_300_K_cm³_per_s": 8.9e-14, "cross_section_cm²": {"150 K": 4.4e-21, "450 K": 3.4e-20}, "its_activation_energy_near_300_K_eV": 0.06}}, "agreement_between_methods": {"the_level_lies": {"in the gap's upper half": "HSE06, DD-r²SCAN, HISS and r²SCAN"}, "the_lower_barrier_on_the_curves_is": {"the electron's": "HSE06, DD-r²SCAN, HISS and r²SCAN"}, "the_electron's_capture_is": {"inverted": "HSE06, DD-r²SCAN, HISS and r²SCAN"}, "the_hole's_capture_is": {"inverted": "HSE06, DD-r²SCAN, HISS and r²SCAN"}, "range_of_λ_among_the_hybrids_as_percent_of_its_mean": 22}, "atoms_in_HSE06": {"orbital_that_takes_the_carrier": "By Löwdin's projections at x = 0.5 and one k-point, which can make like atoms differ, it has 65% on N7 (mostly p) and 6% on N5 (mostly p), and 4% on the half of the atoms that is furthest from the defect.", "bonds_and_near_distances_that_change_most_Å_from_-1_to_-2": ["Ga2–N7 1.930 → 1.848", "Ga1–N7 1.918 → 1.841", "N7–Ga3 1.925 → 1.851", "N1–N7 3.631 → 3.557", "N5–N6 3.394 → 3.467", "N1–N5 3.517 → 3.567", "Ga1–N3 1.986 → 2.031", "Ga2–N8 1.924 → 1.963", "Ga1–N9 1.992 → 2.030"], "shortest_distances_between_a_vacancy's_neighbours_Å": ["N–N 3.39 → 3.47 (3.18 in the perfect crystal)", "N–N 3.44 → 3.44 (3.18 in the perfect crystal)", "N–N 3.48 → 3.45 (3.18 in the perfect crystal)", "N–N 3.52 → 3.57 (3.18 in the perfect crystal)", "N–N 3.63 → 3.56 (3.18 in the perfect crystal)", "N–N 3.82 → 3.85 (3.18 in the perfect crystal)"], "columns": "atom | place at x = 0, in Å from the defect's middle | move to x = 1, in Å | moments at x = 0 and 1, in μB | Bader charges likewise", "nearest_atoms": ["B1 | -0.82 -1.42 0.01 | 0.01 0.00 -0.01 | 0.02 0.02 | 2.19 2.19", "N1 | -1.01 0.04 -0.62 | 0.00 0.00 0.00 | 0.74 0.75 | -1.35 -1.34", "N2 | -2.17 -2.17 -0.56 | 0.00 0.00 0.00 | 0.06 0.06 | -1.76 -1.76", "N3 | 0.56 -2.14 -0.56 | 0.00 0.00 0.00 | 0.00 0.00 | -1.78 -1.79", "N4 | -0.79 -1.37 1.66 | 0.00 0.00 0.00 | 0.00 0.00 | -1.78 -1.78", "N5 | 0.83 1.40 2.05 | -0.02 0.02 0.06 | 0.06 0.01 | -1.64 -1.66", "N6 | 0.82 3.38 -0.70 | -0.01 0.04 -0.01 | 0.03 0.01 | -1.65 -1.67", "N7 | 2.60 0.39 -0.72 | -0.08 0.04 0.02 | 0.74 0.02 | -1.22 -1.66", "Ga1 | 2.28 -1.34 0.03 | 0.02 0.08 -0.04 | 0.03 0.00 | 1.69 1.68", "Ga2 | 2.39 0.52 -2.64 | 0.01 -0.01 0.10 | 0.03 0.00 | 1.69 1.68", "Ga3 | 4.02 1.46 0.02 | -0.07 -0.06 -0.04 | 0.02 0.00 | 1.70 1.69", "N8 | 0.79 1.41 -3.21 | 0.01 0.00 -0.01 | 0.01 0.01 | -1.67 -1.67", "N9 | 3.92 -2.25 -0.64 | 0.02 -0.03 0.01 | 0.03 0.00 | -1.68 -1.69"]}, "curves_in_HSE06": {"columns": "x | Q in u½Å | the cell's energy in eV above its own minimum, of B_Ga–v_Ga(-1) | of B_Ga–v_Ga(-2). Brackets mark a point that the curve leaves out, as one charge's electrons are changing their state there or before it, and a dash one that wasn't obtained.", "points": ["-2.51 | -4.16 | 2.586 | –", "-1.82 | -3.02 | 1.391 | –", "-1.18 | -1.96 | 0.596 | –", "-0.57 | -0.95 | 0.142 | (0.808)", "0.00 | 0.00 | 0.000 | 0.470", "0.25 | 0.41 | 0.027 | 0.273", "0.50 | 0.83 | 0.105 | 0.124", "0.75 | 1.24 | 0.231 | 0.031", "1.00 | 1.66 | 0.395 | 0.000", "1.53 | 2.54 | (0.626) | 0.147", "2.07 | 3.43 | – | 0.608", "2.61 | 4.32 | – | 1.407", "3.17 | 5.25 | – | 2.606"]}, "host_crystal": {"primitive_cell_Å": ["3.1839 0.0000 0.0000", "-1.5920 2.7574 0.0000", "0.0000 0.0000 5.1846"], "supercell_matrix": [[3, -1, 1], [-2, -3, 2], [1, -2, -2]], "nearest_image_Å": 12.6, "means_over_directions_in_r²SCAN": {"optical_permittivity": 5.43, "static_permittivity": 9.95, "mean_longitudinal_optical_phonon_meV": 91}, "masses_of_one_band_and_valley_in_HSE06": {"electron": {"density_of_states": 0.2, "harmonic_mean": 0.2}, "hole": {"density_of_states": 1.4, "harmonic_mean": 0.51}}}, "notes_on_the_results": {"notes_with_values_in_HSE06_unless_they_name_another_method": ["In r²SCAN the carrier moves to other atoms on the way to the conduction band, and the curves follow it. Its first orbital might give a lower barrier."]}, "run_times": ["HSE06 relaxation and search for lower electronic states in our DFT code, 3 runs (155 atoms): 21 to 26 s each on one H100.", "HSE06 in our DFT code: both charges' relaxations, the points of both curves, and the searches for lower electronic states (155 atoms): 189 s on one H100.", "HSE06 relaxation of the perfect supercell, and band edges in the primitive cell, in our DFT code (156 atoms): 19 s on one H200.", "HSE06 electron–phonon couplings with the band edges in our DFT code (155 atoms): 156 s on one H100.", "DD-r²SCAN in our DFT code: both charges' relaxations, the points of both curves, and the searches for lower electronic states (155 atoms): 219 s on one H100.", "DD-r²SCAN relaxation of the perfect supercell, and band edges in the primitive cell, in our DFT code (156 atoms): 17 s on one H200.", "HISS in our DFT code: both charges' relaxations, the points of both curves, and the searches for lower electronic states (155 atoms): 236 s on one H100.", "HISS relaxation of the perfect supercell, and band edges in the primitive cell, in our DFT code (156 atoms): 28 s on one H200.", "r²SCAN in our DFT code: both charges' relaxations, the points of both curves, and the searches for lower electronic states (155 atoms): 1,329 s on 32 vCPUs (AMD EPYC 9755).", "r²SCAN relaxation of the perfect supercell, and band edges in the primitive cell, in our DFT code (156 atoms): 12 s on one H200."]}